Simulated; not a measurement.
{"formula": "C20H15FN2O2", "space_group": "P-1", "property": "spin–orbit splittings at the band edges", "method": {"name": "r²SCAN with spin–orbit coupling", "program": "dft", "known_error": "In our tests on 11 semiconductors with no atom heavier than tellurium, r²SCAN's split-off energies were typically 5% under the measured ones (in Carrier and Wei, arXiv:cond-mat/0403409), while its gaps are usually too narrow, and its spin splittings have had only one test against measurement (Sakano et al., arXiv:1205.3005)."}, "notes": ["The bands, and so the gap, were made self-consistent with spin–orbit coupling, with no atom moved.", "The crystal has an inversion, which with time reversal keeps every level twofold, so no band's spins are split.", "Coordinates of k are in the reciprocal axes of the conventional cell.", "The remaining notes are on the crystal's structure and ground state.", "In a crystal of molecules, the gap in r²SCAN+rVV10 was typically 35 to 45% narrower than by G₀W₀ in our tests."], "structure": {"cell": {"a": 7.17, "b": 7.246, "c": 15.937, "alpha": 80.13, "beta": 78.11, "gamma": 67.36}, "sites": [["C", "2i", -0.0029, 0.2202, 0.0353], ["C", "2i", 0.0691, 0.6124, 0.6608], ["C", "2i", 0.0925, 0.5312, 0.7444], ["C", "2i", 0.0963, 0.1765, 0.5644], ["C", "2i", 0.1548, 0.0237, 0.7163], ["C", "2i", 0.1851, 0.26, 0.9946], ["C", "2i", 0.2036, 0.8751, 0.8654], ["C", "2i", 0.2377, 0.6268, 0.6005], ["C", "2i", 0.2261, 0.0953, 0.6344], ["C", "2i", 0.2795, 0.9481, 0.7804], ["C", "2i", 0.2861, 0.462, 0.7709], ["C", "2i", 0.3199, 0.3752, 0.8564], ["C", "2i", 0.3253, 0.6626, 0.1801], ["C", "2i", 0.3491, 0.5859, 0.2636], ["C", "2i", 0.4272, 0.5624, 0.625], ["C", "2i", 0.4265, 0.0875, 0.62], ["C", "2i", 0.4569, 0.4796, 0.7103], ["C", "2i", 0.4448, 0.9882, 0.3184], ["C", "2i", 0.4813, 0.9413, 0.7627], ["C", "2i", 0.509, 0.3175, 0.8808], ["H", "2i", 0.0376, 0.4795, 0.2094], ["H", "2i", 0.0557, 0.8289, 0.4123], ["H", "2i", -0.0007, 0.0271, 0.7306], ["H", "2i", 0.0807, 0.3345, 0.3587], ["H", "2i", 0.0801, 0.3327, 0.542], ["H", "2i", 0.1649, 0.0902, 0.5088], ["H", "2i", 0.2153, 0.3553, 0.0327], ["H", "2i", 0.2182, 0.6907, 0.5349], ["H", "2i", 0.1791, 0.7092, 0.1582], ["H", "2i", 0.2207, 0.5717, 0.3102], ["H", "2i", 0.3148, 0.1163, 0.9916], ["H", "2i", 0.2904, 0.9887, 0.334], ["H", "2i", 0.4219, 0.1191, 0.1877], ["H", "2i", 0.4662, 0.7391, 0.0536], ["H", "2i", 0.4429, 0.4247, 0.421], ["O", "2i", 0.0179, 0.8535, 0.8808], ["O", "2i", 0.153, 0.3553, 0.9106], ["N", "2i", 0.1595, 0.7576, -0.0012], ["N", "2i", 0.2912, 0.8205, 0.9338], ["F", "2i", 0.5001, 0.8419, 0.4586]], "relaxed_in": "r²SCAN+rVV10", "starting_structure": "a measured one from the Crystallography Open Database"}, "values": {"r²SCAN_gap_without_the_coupling_eV": 2.94, "r²SCAN_gap_with_the_coupling_eV": 2.94, "valence_top_at": "zone-boundary point k = (0, 0.5, 0.5)", "conduction_bottom_at": "near k = (0.12, 0.19, −0.27)", "valence_spin_splitting_meV": 0, "valence_spin_splitting_coefficient_α_eV_Å": 0, "conduction_spin_splitting_meV": 0, "conduction_spin_splitting_coefficient_α_eV_Å": 0}, "ground_state": {"method": "r²SCAN+rVV10", "program": "dft", "energy_above_hull_meV_per_atom": 260, "magnetic_order": "none"}, "notes_on_the_results": {"notes": ["Without the coupling, neither edge is a threefold level that lies clear of the other bands, so no split-off energy is given.", "The remaining notes are on the crystal's structure and ground state.", "Its volume ends 8% smaller than in the measured structure from which it began. The calculation leaves out thermal and zero-point expansion."]}, "run_times": {"this_property": ["r²SCAN single point, 2 runs (80 atoms): 18 s (16 k-points) and 54 s (60 k-points) on 16 vCPUs (Intel Xeon).", "r²SCAN single point with band energies, 3 runs (80 atoms, 16 k-points): from 40 s (bands at 15 k-points) to 55 s (bands at 68 k-points) on 16 vCPUs (Intel Xeon), summing to 2.3 min.", "r²SCAN+SOC single point with band energies (80 atoms, 16 k-points, with a search for the band edges over many further k-points): 32 s on 16 vCPUs (AMD EPYC).", "Together these used 64 vCPU-minutes."]}}